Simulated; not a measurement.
{"step": "As–H → bare As + H in a nearby bond, in a cell of charge −1", "site": "a dangling bond on As, backed by one Al, one Ga and one In", "place": "1.0 Å into the In₀.₅Ga₀.₅As from interface 2, the lower As-terminated (001) face of In₀.₅Ga₀.₅As under Al₂O₃", "stack": "Al₂O₃ on As-terminated In₀.₅Ga₀.₅As(001)", "series": ["H that leaves one passivated site, to end in a nearby bond (at H107, a dangling bond on As, backed by one Al, one Ga and one In) in a stack of Al₂O₃ on As-terminated In₀.₅Ga₀.₅As(001), by the charge", "the step X–H → bare X + H in a nearby bond, in a cell of charge −1 (X is the site's own atom), at the dangling bonds in a stack of Al₂O₃ on As-terminated In₀.₅Ga₀.₅As(001)"], "model": "The clean cell has 247 atoms and is 11.8 × 11.7 Å in the plane. It repeats 20 Å of In₀.₅Ga₀.₅As and 12 Å of amorphous Al₂O₃, with no vacuum. The cell is a periodic stack of 20 Å of In₀.₅Ga₀.₅As(001), at its own r²SCAN lattice in the plane, and 12 Å of amorphous Al₂O₃, of about 3.2 g/cm³. The alloy is ordered, with In and Ga in alternate planes that are normal to the interface. The channel's two faces have 13 As–Al and 4 As–H bonds, and 4 As–As between their own atoms. The film has just enough oxygen to close every shell. The learned potentials NEP89 and PET-MAD melted the film and cooled it over about 110 ps, with restraints that kept the faces' chosen bonds, the layers and a small dipole, and kept it from crystallising. It was chosen from several such quenches for a clean gap and a weak field in the channel, in r²SCAN. r²SCAN made and undid 12 defects in it, to let it settle, and relaxed its atoms and its period. A real interface has many local structures, and this is only one model. Its faces' As was allowed to bond to the film's metal but not to O, which sets a large dipole. Seven As atoms there are threefold. In HSE06 the film's bands, and probably its defects' levels with them, lie 1.7 eV lower against the channel than on a cation-terminated (001) face, and the barrier for electrons is 1.1 eV in place of 2.8. Measured barriers are nearer the latter.", "method": "Plane-wave PAW DFT in our DFT code, with waves that fade out about a cutoff of 510 eV and end at 561, the one k-point (¼, ¼, ¼) and 0.01 eV of Gaussian smearing. A model of springs sketched routes for this step, with its possible partners and the sides from which they meet. A learned potential followed those, and proposed 4 routes. The meta-GGA r²SCAN took a single point at each one's top, and relaxed the ends of each, with all atoms free in a fixed lattice. It ran a climbing-image nudged elastic band of five inner images on 2 of them, and the one with about the lowest top is given, with a preference for the named bonds and for low ends. The screened hybrid HSE06 then relaxed that route's ends and band again. The values in the double range-separated hybrid HISS are single points on HSE06's structures. A charge's periodic images are removed by this study's own solution of Komsa and Pasquarello's model for layered dielectrics. A band edge is the bulk's in the same functional, lined up by the potential in its layer. Every functional's start, top and end were solved with a search for lower electronic states. This is one step at one site of one model, and another mechanism can be lower. The energies have no vibrations, tunnelling or temperature.", "known_errors": "Against 10 measured activation energies of H₂'s reaction with dangling bonds and of the H's loss, with zero-point terms, HSE06 was 0.35 eV off on average (16% of their size). That missed our marks, but beat predicting no change between like cases. The others' mean misses were: HISS 0.36 eV (17%), r²SCAN 0.39 eV (18%). At the Si and Ge of a channel, its barriers counted from H₂ in the gas were on average 0.33 eV too low (21%), and its energies to free an H atom 0.48 eV too high (18%). Some of the measured barriers count from H₂ dissolved in the oxide, which could move that first error by 0.1 eV (6%) either way. Those are all in Si, SiGe, SiC or SiO₂, and no other material's, passivant's or step's energy was checked. This stack's HSE06 barrier for holes from In₀.₅Ga₀.₅As into amorphous Al₂O₃, as a mean over its interfaces, is 1.17 eV (44%) over one laboratory's measurement. This stack's HSE06 barrier for electrons from the valence edge of In₀.₅Ga₀.₅As into amorphous Al₂O₃, as a mean over its interfaces, is 1.76 eV (52%) under the median of 2 laboratories' measurements. In 162 cases drawn at random, a wider search from another seed found a top over 0.1 eV lower in r²SCAN for 11, by up to 1.05 eV (65% of its barrier). In 124 cases, VASP's r²SCAN barrier on the same structures differed by 0.01 eV on average (0.9%).", "notes": ["In HSE06 and r²SCAN H248 ends on As5 alone, and not midway in a bond."], "conventions": "The reaction energy is the end's less the start's. Each is this route's own local minimum, with the reactants or the products side by side, and their lowest form can lie well under it. Atoms keep their numbers in the clean stack, but for added ones and the site's own H, which follow those, and z runs across the layers. Each near atom is given in one periodic image, so a bond may cross the cell's edge. An IAO charge is an atom's charge in our DFT code's intrinsic atomic orbitals. This thin cell's gap is wider than the bulk's, so it can hold a carrier on atoms that it would leave in a thick layer.", "bonds_in_HSE06": {"broken": ["As2–H248"], "formed": ["As5–H248"]}, "barrier_eV": {"HSE06": 0.96, "HISS": 0.96, "r²SCAN": 0.89}, "reverse_barrier_eV": {"HSE06": 0.89, "HISS": 0.89, "r²SCAN": 0.83}, "reaction_energy_eV": {"HSE06": 0.07, "HISS": 0.07, "r²SCAN": 0.06}, "eV over the neutral passivated site alone and an electron at the conduction edge of In₀.₅Ga₀.₅As": {"start": {"HSE06": 0.52, "HISS": 0.35, "r²SCAN": 0.6}, "top": {"HSE06": 1.48, "HISS": 1.31, "r²SCAN": 1.49}, "end": {"HSE06": 0.59, "HISS": 0.43, "r²SCAN": 0.66}}, "agreement_of_the_functionals": {"spread_of_the_barrier": "0.07 eV, or 7% of HSE06's barrier", "all_give_the_reaction_energy_one_sign": true}, "paths": {"HSE06": {"distance_along_it_angstrom": [0.0, 1.97, 3.25, 4.96, 6.01, 7.44, 9.59], "uncorrected_energy_eV": [0.0, 0.54, 0.66, 0.8, 0.94, 0.52, 0.07], "lengths_angstrom": {"As2–H248": [1.52, 1.54, 2.45, 2.91, 3.31, 4.18, 5.65], "As5–In13": [2.78, 2.68, 2.61, 2.61, 2.7, 2.8, 2.88], "As5–H248": [4.96, 4.38, 3.42, 2.72, 2.56, 1.56, 1.51], "In13–H248": [3.14, 2.32, 2.01, 2.15, 2.4, 2.97, 3.2]}}, "r²SCAN": {"distance_along_it_angstrom": [0.0, 1.95, 3.47, 5.41, 6.72, 8.15, 9.69], "uncorrected_energy_eV": [0.0, 0.53, 0.63, 0.79, 0.88, 0.3, 0.07], "lengths_angstrom": {"As2–H248": [1.52, 1.55, 2.58, 3.04, 3.67, 4.83, 5.57], "As5–In13": [2.78, 2.67, 2.61, 2.63, 2.81, 2.87, 2.91], "As5–H248": [4.96, 4.36, 3.28, 2.65, 2.05, 1.53, 1.51], "In13–H248": [3.13, 2.3, 1.98, 2.23, 2.66, 3.22, 3.17]}}}, "hydrogen's_vibrations_in_r²SCAN": {"moving_atoms_with_all_others_held": ["H248"], "harmonic_modes_per_cm": {"start": [480, 689, 2125], "top": [364, 720, 1186], "end": [537, 626, 2164]}, "note": "The top's unstable mode needs atoms that are held here, so it isn't among these, and the top's zero-point term keeps a mode too many.", "zero_point_energy_to_add_eV": {"barrier": {"H": -0.063, "D": -0.045}, "reverse_barrier": {"H": -0.066, "D": -0.046}, "reaction_energy": {"H": 0.002, "D": 0.001}}}, "rates": {"about": "Estimates as (kT/h) exp(−barrier/kT), with any zero-point term above, and with no entropy or tunnelling. They are for atoms that already lie as at that end, so the supply of a reactant isn't in them. A barrier under 0.15 eV has none, nor has a path with no top between its ends, or an end that is held or that lies over a dip. The isotope ratio is from the harmonic partition functions of the modes above. An error of 0.1 eV is a factor of 18 at 125 °C, and of 6 at 400 °C.", "forward at 125 °C": {"log10_per_second": {"HSE06": 1.6, "HISS": 1.6, "r²SCAN": 2.5}, "spread_in_decades": 0.9, "rate_over_that_with_D_for_every_moving_H": 1.6}, "forward at 400 °C": {"log10_per_second": {"HSE06": 6.4, "HISS": 6.4, "r²SCAN": 7.0}, "spread_in_decades": 0.6, "rate_over_that_with_D_for_every_moving_H": 1.3}, "reverse at 125 °C": {"log10_per_second": {"HSE06": 2.5, "HISS": 2.5, "r²SCAN": 3.2}, "spread_in_decades": 0.7, "rate_over_that_with_D_for_every_moving_H": 1.6}, "reverse at 400 °C": {"log10_per_second": {"HSE06": 7.0, "HISS": 7.0, "r²SCAN": 7.4}, "spread_in_decades": 0.4, "rate_over_that_with_D_for_every_moving_H": 1.3}}, "electrons_in_HSE06": {"gap of In₀.₅Ga₀.₅As, eV": 0.52, "start": {"iao_charges": {"H248": 0.0, "As2": -0.14, "As5": -0.33, "In13": 0.18}, "hirshfeld_spins": {"As5": 0.29, "As2": 0.12, "Al115": 0.12, "In13": 0.1}, "localised orbitals over the valence edge of In₀.₅Ga₀.₅As": [{"eV": 0.46, "spin": "up", "filling": 1.0, "largest_shares": {"As5": 0.23, "As2": 0.12, "Al115": 0.11, "In13": 0.09}}, {"eV": 1.23, "spin": "down", "filling": 0.0, "largest_shares": {"As5": 0.18, "In13": 0.07, "As2": 0.07, "Al115": 0.07}}]}, "top": {"iao_charges": {"H248": -0.21, "As2": -0.31, "As5": -0.29, "In13": 0.3}, "hirshfeld_spins": {"As5": 0.29, "As1": 0.21, "As2": 0.2, "As21": 0.05}, "localised orbitals over the valence edge of In₀.₅Ga₀.₅As": [{"eV": 0.16, "spin": "down", "filling": 1.0, "largest_shares": {"As5": 0.27, "As1": 0.24, "As2": 0.06}}, {"eV": 0.44, "spin": "down", "filling": 0.0, "largest_shares": {"As5": 0.23, "As1": 0.17, "As2": 0.15, "As21": 0.04}}]}, "end": {"iao_charges": {"H248": 0.0, "As2": -0.33, "As5": -0.14, "In13": 0.18}, "hirshfeld_spins": {"As2": 0.28, "Al115": 0.15, "As5": 0.12, "In13": 0.09}, "localised orbitals over the valence edge of In₀.₅Ga₀.₅As": [{"eV": 0.58, "spin": "up", "filling": 1.0, "largest_shares": {"As2": 0.22, "Al115": 0.14, "As5": 0.12, "In13": 0.08}}, {"eV": 1.38, "spin": "down", "filling": 0.0, "largest_shares": {"As2": 0.13, "Al115": 0.05, "As5": 0.05, "In13": 0.05}}]}}, "ends_in_HSE06": {"start": [{"atom": "H248", "bonds_angstrom": {"As2": 1.52}}, {"atom": "As2", "bonds_angstrom": {"H248": 1.52, "Ga12": 2.438, "Al188": 2.506, "In13": 3.029}, "bond_angles_degrees": [80.0, 88.9, 96.2, 110.8, 123.8, 125.2]}, {"atom": "As5", "bonds_angstrom": {"Al147": 2.419, "Ga14": 2.446, "In13": 2.781}, "bond_angles_degrees": [100.1, 113.0, 114.2]}, {"atom": "In13", "bonds_angstrom": {"As21": 2.705, "As18": 2.734, "As5": 2.781, "Al115": 2.794, "As2": 3.029}}], "end": [{"atom": "H248", "bonds_angstrom": {"As5": 1.512}}, {"atom": "As2", "bonds_angstrom": {"Ga12": 2.426, "Al188": 2.516, "In13": 2.881}, "bond_angles_degrees": [95.7, 113.4, 117.7]}, {"atom": "As5", "bonds_angstrom": {"H248": 1.512, "Al147": 2.438, "Ga14": 2.462, "In13": 2.883}, "bond_angles_degrees": [87.5, 97.0, 101.9, 116.3, 118.3, 122.5]}, {"atom": "In13", "bonds_angstrom": {"As21": 2.713, "As18": 2.732, "Al115": 2.778, "As2": 2.881, "As5": 2.883}}]}, "near_atoms_in_HSE06_angstrom": {"start": {"H248": [-1.76, 1.87, 0.74], "Al115": [-1.02, -0.82, -1.1], "In13": [-1.04, -1.05, 1.68], "O175": [-1.16, 0.9, -1.72], "As5": [1.43, -1.93, 0.77], "O112": [0.34, -1.19, -2.27], "Al147": [1.48, -2.46, -1.59], "As2": [-2.96, 0.98, 0.5], "O127": [-2.1, -1.92, -2.02], "As21": [0.38, 0.5, 3.39], "Ga16": [2.02, 2.07, 2.26], "As6": [3.64, 0.97, 0.78], "Al188": [-2.93, 1.68, -1.9], "O193": [2.82, -1.31, -2.51], "As7": [1.16, 3.91, 0.66], "O205": [0.01, -3.81, -1.87], "Ga14": [1.73, -3.9, 2.19], "Ga12": [-4.37, 1.95, 2.23], "O241": [2.52, -3.89, -2.19], "As18": [-2.75, -2.45, 3.29], "In9": [4.8, -1.1, 1.96], "In15": [-1.15, 4.93, 1.92], "As22": [3.21, -2.48, 3.62], "O177": [-4.71, -1.13, -2.29], "As20": [-2.77, 3.39, 3.53], "O231": [-4.87, 2.09, -2.23], "As3": [5.47, 2.66, 0.87]}, "top, those over 0.1 Å from the start": {"H248": [0.0, 0.0, 0.0], "Al115": [-0.99, -0.57, -1.16], "In13": [-1.23, -0.92, 1.84], "O175": [-1.22, 1.06, -1.91], "As5": [0.87, -2.27, 0.8], "As2": [-3.29, 0.28, 0.31], "O127": [-2.07, -1.8, -2.0], "Ga14": [1.68, -4.03, 2.25], "Ga12": [-4.21, 1.7, 2.09], "As18": [-2.78, -2.51, 3.41], "As20": [-2.75, 3.27, 3.44], "As3": [5.57, 2.57, 0.85]}, "end, those over 0.1 Å from the start": {"H248": [1.87, -1.2, 1.2], "Al115": [-1.14, -0.71, -1.09], "In13": [-1.27, -0.79, 1.68], "O175": [-1.18, 1.0, -1.71], "As5": [0.98, -2.34, 0.76], "O112": [0.28, -1.12, -2.22], "As2": [-3.47, 0.41, 0.27], "Ga14": [1.86, -4.03, 2.33], "Ga12": [-4.19, 1.82, 2.1], "In9": [4.94, -1.07, 1.94], "As20": [-2.71, 3.34, 3.46], "As3": [5.58, 2.64, 0.85]}}, "other_routes_in_r²SCAN": ["Its top lies 0.22 eV over the given one's."], "run_times": ["r²SCAN relaxation in our DFT code (247 atoms): 162 s on 16 vCPUs (AMD EPYC).", "r²SCAN single point with a search for lower states in our DFT code, 4 runs (247 atoms): 108 to 226 s each on 32 vCPUs (AMD EPYC).", "sketches of the reaction's routes from a model of springs: 2 s on 2 vCPUs (AMD EPYC).", "searches for saddles and their ends with a learned potential, and not DFT (247 atoms): 69 s on one shared H100.", "r²SCAN single point in our DFT code, 4 runs (247 atoms): 164 to 733 s each on 16 vCPUs (AMD EPYC, Intel Xeon).", "r²SCAN relaxation of a reaction's end in our DFT code, 8 runs (247 atoms): 413 to 1,358 s each on 16 vCPUs (AMD EPYC, Intel Xeon).", "r²SCAN elastic band in our DFT code, 2 runs (247 atoms): 2,802 to 4,758 s each on 32 vCPUs (AMD EPYC, Intel Xeon).", "HSE06 relaxation in our DFT code (247 atoms): 280 s on 32 vCPUs (AMD EPYC).", "HSE06 single point with a search for lower states in our DFT code (247 atoms): 54 s on one H200.", "HSE06 relaxation of a reaction's end in our DFT code, 2 runs (247 atoms): 489 to 1,393 s each on 32 vCPUs (AMD EPYC, Intel Xeon).", "HSE06 elastic band in our DFT code (247 atoms): 1,519 s on one H100.", "HSE06 single point with a search for lower states in our DFT code, 3 runs (247 atoms): 58 to 114 s each on one H100.", "HISS single point with a search for lower states in our DFT code, 3 runs (247 atoms): 68 to 105 s each on one H100.", "HISS single point with a search for lower states in our DFT code (247 atoms): 81 s on one H200.", "r²SCAN displacements of hydrogen in our DFT code, 3 runs (247 atoms): 617 to 904 s each on 16 vCPUs (AMD EPYC, Intel Xeon, Intel Xeon 6975P-C)."]}